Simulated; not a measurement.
{"formula": "Mg3Mn3O4(BO3)2", "space_group": "P1", "property": "Bader charges", "method": {"name": "r²SCAN+U (U = 1.7 eV on Mn), with Bader's analysis of the density", "program": "our DFT code", "known_error": "In our tests on over 100 crystals, our DFT code's and VASP's mean charges of an element differed by 0.01 e in the median, and by about 0.3 e at most, in perchlorates, where our DFT code's match a calculation with all the electrons."}, "notes": ["Sites are numbered by element in the order of the structure's list, and are given only where an element's atoms differ by 0.05 e or more.", "A Bader charge is not an oxidation state: in a salt it's usually smaller, and in an alloy it also counts how the atoms share the space.", "Our own script averages the atoms' charges, and gives any maximum of the density on a bond between two like atoms of a non-metal or metalloid to those atoms.", "The remaining notes are on the crystal's structure and ground state.", "The crystal's structure is within 0.1 Å of space group P-1.", "In our tests on oxides, the gap in r²SCAN with a U missed measured ones by 0.5 eV on average, and was about as often too wide as too narrow.", "r²SCAN+U can choose the wrong magnetic order, or give one to a crystal that really has none.", "With a U, an order of the d orbitals can distort a crystal far more than it really does."], "structure": {"cell": {"a": 5.485, "b": 6.008, "c": 10.708, "alpha": 90.37, "beta": 95.8, "gamma": 92.16}, "sites": [["Mg", "1a", 0, 0, 0], ["Mg", "1a", 0.0001, 0.5, 0.0006], ["Mg", "1a", 0.2015, 0.7557, 0.7771], ["Mg", "1a", 0.4967, 0.7464, 0.5022], ["Mg", "1a", 0.503, 0.2467, 0.4983], ["Mg", "1a", 0.7978, 0.246, 0.2232], ["Mn", "1a", 0.0002, 0.4961, 0.5012], ["Mn", "1a", 0.2018, 0.2554, 0.7711], ["Mn", "1a", 0.4995, 0.4992, 0.9997], ["Mn", "1a", 0.5002, 0.9996, 0.0002], ["Mn", "1a", 0.8, 0.7475, 0.2299], ["Mn", "1a", 0.9996, 0.9963, 0.4992], ["B", "1a", 0.3004, 0.999, 0.2591], ["B", "1a", 0.3009, 0.4901, 0.259], ["B", "1a", 0.6991, 0.9991, 0.7411], ["B", "1a", 0.7, 0.508, 0.7416], ["O", "1a", 0.0687, 0.0084, 0.1961], ["O", "1a", 0.0687, 0.4927, 0.1961], ["O", "1a", 0.1746, 0.7491, 0.5895], ["O", "1a", 0.1764, 0.2488, 0.5821], ["O", "1a", 0.2509, 0.2699, 0.975], ["O", "1a", 0.2508, 0.7706, 0.9741], ["O", "1a", 0.3335, 0.991, 0.3874], ["O", "1a", 0.3351, 0.4939, 0.3874], ["O", "1a", 0.4922, 0.0025, 0.8077], ["O", "1a", 0.4934, 0.5182, 0.8078], ["O", "1a", 0.507, 0.9991, 0.1927], ["O", "1a", 0.5076, 0.4838, 0.1924], ["O", "1a", 0.6655, 0.0021, 0.6127], ["O", "1a", 0.6655, 0.4992, 0.6133], ["O", "1a", 0.7483, 0.7289, 0.0265], ["O", "1a", 0.7491, 0.2291, 0.0261], ["O", "1a", 0.8232, 0.7425, 0.4183], ["O", "1a", 0.8252, 0.2443, 0.4109], ["O", "1a", 0.9307, 0.9912, 0.8041], ["O", "1a", 0.9321, 0.5069, 0.8047]], "relaxed_in": "r²SCAN+U (U = 1.7 eV on Mn)", "starting_structure": "a calculated one from the Materials Project"}, "values": {"mean_charges_e": {"Mg": 1.76, "Mn": 1.72, "B": 2.41, "O": -1.53}, "charges_of_unlike_sites_e": {"Mn1": 1.82, "Mn2": 1.55, "Mn3": 1.8, "Mn4": 1.81, "Mn5": 1.55, "Mn6": 1.82, "O1": -1.65, "O2": -1.65, "O3": -1.38, "O4": -1.32, "O5": -1.42, "O6": -1.46, "O7": -1.64, "O8": -1.64, "O9": -1.56, "O10": -1.55, "O11": -1.56, "O12": -1.55, "O13": -1.64, "O14": -1.64, "O15": -1.42, "O16": -1.46, "O17": -1.32, "O18": -1.38, "O19": -1.65, "O20": -1.65}, "mean_basin_volumes_Å3": {"Mg": 4.6, "Mn": 8.6, "B": 1.5, "O": 13.3}}, "ground_state": {"method": "r²SCAN+U", "program": "our DFT code", "energy_above_hull_meV_per_atom": 10, "magnetic_order": "ferrimagnetic"}, "notes_on_the_results": {"notes": ["The remaining notes are on the crystal's structure and ground state.", "The crystal's relaxation began in space group P2_1/m with 36 atoms in the primitive cell, and didn't keep that symmetry.", "Its opposed Mn moments are equal, as in an antiferromagnet, and it counts as ferrimagnetic only because no symmetry relates their sites."]}, "run_times": {"this_property": ["Our DFT code, r²SCAN+U single point with Bader charges (36 atoms, 108 k-points, spin-polarised): 2.4 min on 16 vCPUs (AMD EPYC)."]}}